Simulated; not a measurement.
{"formula": "Ta4W5", "space_group": "P-3m1", "property": "optical response and colour of a metal", "method": {"name": "r²SCAN", "program": "dft", "known_error": "In our tests on 21 metals, its reflectance near 633 nm missed the measured one by 4 percentage points in the median, but by 19 to 28 in copper, TiN and AuAl₂, and in an earlier test by 38 in VN."}, "notes": ["The spectrum is that of independent particles, without local fields or spin–orbit coupling. The free electrons' damping isn't calculated, but taken as 0.1 eV. The transitions between bands are smeared by 0.1 eV, and their lifetimes, which would smooth peaks and dips, are left out.", "A reflectance is a flat surface's at normal incidence, and the colour is that of its mirror reflection in daylight. They and ε are means over polarisations. The film is free-standing and has that mean ε, and the sunlight is AM1.5G. The sphere is far smaller than the wavelength, and a value for a range is a mean over photon energy.", "The lowest plasmon is taken as the first energy at which ε₁ rises through zero with an ε₂ under 2, or under 5 if that zero is sharp."], "caution": "The crystal's structure or ground state is in some doubt; see the notes after the results.", "values": {"unscreened_plasma_energy_of_free_electrons_eV": 6.84, "least_unscreened_plasma_energy_over_polarisations_eV": 6.15, "polarisation_of_plasmon_and_onset": "across c", "lowest_plasmon_eV": null, "interband_onset_eV": null, "reflectance_percent": {"450 nm": 52, "550 nm": 54, "633 nm": 56, "650 nm": 56}, "permittivity_at_633_nm": {"ε1": -0.46, "ε2": 23}, "interband_ε2": {"0.5 eV": 50, "0.75 eV": 30, "1 eV": 27, "1.25 eV": 25, "1.5 eV": 23, "2 eV": 22, "3 eV": 18, "5 eV": 18}, "plasmonic_quality_−ε1/ε2_at_633_nm": 0.02, "colour_CIELAB": {"L*": 79, "a*": 1, "b*": 3, "C*": 3}, "sunlight_absorbed_by_an_opaque_piece_percent": 37, "daylight_through_a_10_nm_film_percent": 21, "width_of_hyperbolic_range_eV": 0.0, "absorption_of_a_small_sphere_in_water_um2_per_um3": {"400 to 700 nm": 12, "700 to 1350 nm": 5.0}, "mean_interband_ε2_from_800_to_2500_nm": 30}, "structure": {"cell": {"a": 4.555, "c": 8.36}, "sites": [["Ta", "2c", 0, 0, 0.3295], ["Ta", "2d", "1/3", "2/3", 0.1109], ["W", "1a", 0, 0, 0], ["W", "2d", "1/3", "2/3", 0.4513], ["W", "2d", "1/3", "2/3", 0.7737]], "relaxed_in": "r²SCAN", "starting_structure": "a guess, made by putting other elements into another crystal's structure, and relaxing or resizing it with learned potentials"}, "ground_state": {"method": "r²SCAN", "program": "dft", "energy_above_hull_meV_per_atom": 0, "magnetic_order": "none"}, "notes_on_the_results": {"notes": ["The free electrons' plasma energy is 6.84 eV (7.2 across c and 6.1 along c). The plasmon is given for light polarised across c, where the crystal conducts best. That polarisation's ε₁ first rises through zero at 1.96 eV, but with an ε₂ of 22 that is too damped to count as a plasmon. That polarisation has no plasmon up to 24 eV.", "Up to 8 eV, the mean ε₂ of the transitions between bands has a local peak of 22 at 5.3 eV. For light polarised across c, the ε₂ of the transitions between bands is already over 1 at 0.3 eV, the lowest energy that is looked at, so no onset is given.", "At 633 nm, depending on the polarisation, it reflects 55% across c and 57% along c, a contrast of 2 points.", "The absorption of a small sphere of it in water has no strong, clear peak between 0.5 and 5 eV. The sphere's plasmon needs ε₁ near −3.5 and a small ε₂.", "From 1.96 eV to 2.17 eV, ε₁ is negative for one polarisation and positive for another. But to count as hyperbolic it has to be larger in size than ε₂ in both, and no such range is 0.05 eV wide. Within that stretch it comes nearest at 2.09 eV, where ε is 0.54 + 22i across c and −0.58 + 23i along c.", "The remaining notes are on the crystal's structure and ground state.", "Learned potentials relaxed some other structures of this formula and put them higher, and DFT didn't calculate them, so one may still be lower."]}, "run_times": {"this_property": ["r²SCAN single point with independent-particle optics (9 atoms, 450 k-points, 91 empty bands): 14 min on 4 vCPUs (AMD EPYC)."]}}